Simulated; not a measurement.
{"step": "CHCHO* → C2H2* + O*", "face": "Co(0001)", "about": "Part of a network of reactions for the thermal atomic layer deposition of Co on itself. The slab was cut from the crystal at rev-vdW-DF2's lattice (a = 2.478, c = 4.003 Å), and is 6.0 Å thick, with its lowest 50% of atoms held. It's a magnet in rev-vdW-DF2, with up to 1.7 μB on an atom, and the learned potentials that proposed its structures take no spin. In rev-vdW-DF2's tests of this slab with Cl, CO and an adatom, a finer k-mesh than the energies' moved an energy of adsorption by up to 0.02 eV (1.2%), a wider cell (where the site was the same) by 0.01 eV (0.7%), and more held layers by 0.02 eV (0.9%), where the percentages are of those energies' mean size. r²SCAN+rVV10 makes the clean slab a stronger magnet than rev-vdW-DF2 does (1.80 μB an atom against 1.67), and can stand apart on it: counted from CH₄ and H₂, it puts a C atom 0.67 eV higher, against at most 0.13 on the pure metals without spin.", "method": "Plane-wave PAW DFT in our DFT code. rev-vdW-DF2 made the structures and vibrations, from starts that learned potentials proposed, and r²SCAN+rVV10, optB88-vdW and RPBE are single points on those structures. optB88-vdW is close kin to rev-vdW-DF2, so their agreement shows little, and RPBE has no dispersion, so it binds large fragments too weakly. A star marks what is adsorbed. Each fragment is alone in its cell on a clean face, where a film that grows is crowded and rough. Energies are electronic, with no zero-point energy unless they say so. The slab is Co64, with its lowest 32 atoms held, in a cell of 0.85 nm² by 22.5 Å, with a dipole correction. Its k-mesh is 2×2 shifted for structures and 3×3 shifted for energies, which are extrapolated from a Gaussian smearing of 0.2 eV. Each energy had a search for lower electronic states. rev-vdW-DF2's also tested for a magnet, and the other methods have spin only where it found one. Wavenumbers are with the slab held still, so by the reduced mass the stretch of a bond to one of its atoms is too low, by up to about half where that atom is much the lighter. Reactants and products are each at their lowest found, and apart, from runs that aren't among those timed here. Atoms count as bonded within 1.22 times the sum of their covalent radii plus 0.1 Å, and hollows of different stacking aren't told apart.", "search": "The learned potential PET-MAD began 18 scans and 40 guesses with the bonds half made, and refined the lowest, which it also tried at 24 other places. Another learned potential climbed from 32 copies of the lowest tops. DFT tried 3 of the lowest paths, and a lower one may exist. Moves between sites and conformers are taken to be faster than the step. One calculator jumped between all these structures, which is the likely cause of any warning on its trajectory's energy.", "known_errors": ["Against 15 barriers of small molecules on Ru, Rh, Ir and NiAl, derived from measurements (three are those of functionals that match molecular beams, one of them RPBE), the mean absolute error was 0.41 eV (46% of the mean size) in rev-vdW-DF2, 0.50 (55%) in r²SCAN+rVV10, 0.35 (39%) in optB88-vdW and 0.16 (18%) in RPBE. On average rev-vdW-DF2 put the 7 from the gas 0.56 eV (77%) too low, the 5 splittings on the surface 0.29 eV (31%) too low and the 3 recombinations 0.28 eV (22%) too high. In rev-vdW-DF2, 29 differences between them of over 0.2 eV (0.87 on average) were 58% off, and 86% had the right sign. So rev-vdW-DF2 missed our pass mark (0.2 eV and 25%, with differences under 50% off and 85% right in sign). RPBE met it. Trends between faces are barely tested. No measured case had a halogen, a precursor or a large ligand, or was on Mo or a silicide.", "A random 162 steps were searched again on PET-MAD alone, about three times as hard and from another seed. In rev-vdW-DF2 its top was over 0.1 eV lower (about 14% of a typical barrier) in 24, and that much higher in 11. Only 10 of the lower ones were converged saddles that lead to the products, and those were at most 0.5 eV lower.", "As a test of the program alone, VASP made r²SCAN+rVV10 single points on the same structures for 1099 steps of smaller fragments without spin. Its barriers differed from our DFT code's by a mean 0.004 eV (0.6% of their mean size), and by at most 0.03."], "outcome": "The top is a saddle that was converged on DFT's forces, with a negative curvature along its mode. DFT relaxations from its two sides gave the structures before and after it. Those could stop at 0.05 eV/Å, so either may be a shelf and no true minimum.", "top_above_the_reactants_eV": {"rev-vdW-DF2": 0.69, "r²SCAN+rVV10": 0.82, "optB88-vdW": 0.73, "RPBE": 0.79, "range": "0.13 eV, 17% of their mean size (0.13 eV without RPBE)"}, "reaction_energy_eV": {"rev-vdW-DF2": -1.04, "r²SCAN+rVV10": -0.91, "optB88-vdW": -1.0, "RPBE": -0.93, "range": "0.13 eV, 13% of their mean size (0.13 eV without RPBE)", "signs": "agree"}, "rates": {"about": "By transition-state theory, at kT/h over the highest in free energy of the top and the two sides, with no tunnelling, diffusion or count of equivalent paths. Where two fragments meet, a constant is per site, and is to be multiplied by both coverages. The adsorbate's atoms vibrate harmonically on a rigid slab, with imaginary modes and those under 50 cm⁻¹ raised to that, which understates the entropy of what is loosely bound.", "°C": [200, 300, 400], "forward": {"rev-vdW-DF2_zero_point_change_to_the_top_eV": -0.08, "rev-vdW-DF2_prefactor_over_the_top_at_300_°C_per_s": "6.8e+12", "log10_rate_constant_per_s": {"rev-vdW-DF2": [6.3, 7.5, 8.3], "r²SCAN+rVV10": [4.8, 6.3, 7.3], "optB88-vdW": [5.7, 7.0, 8.0], "RPBE": [5.2, 6.6, 7.6], "range": [1.5, 1.2, 1.0], "range_without_RPBE": [1.5, 1.2, 1.0]}}, "backward": {"rev-vdW-DF2_zero_point_change_to_the_top_eV": -0.03, "rev-vdW-DF2_prefactor_over_the_top_at_300_°C_per_s": "1.4e+13", "log10_rate_constant_per_s": {"rev-vdW-DF2": [-4.9, -1.7, 0.5], "r²SCAN+rVV10": [-5.0, -1.8, 0.5], "optB88-vdW": [-5.0, -1.8, 0.4], "RPBE": [-4.9, -1.7, 0.6], "range": [0.1, 0.1, 0.2], "range_without_RPBE": [0.1, 0.1, 0.1]}}}, "in_rev-vdW-DF2": {"apart": {"CHCHO*": "C to 3 Co; C to 1 Co; O to 2 Co", "C2H2*": "C to 3 Co (×2)", "O*": "O to 3 Co"}, "along_the_path": {"before": {"eV_against_the_top_on_the_structures_mesh": -0.67, "parting_C3–O5_Å": 1.35, "bonded": "C to 3 Co; C to 1 Co; O to 2 Co"}, "top": {"eV_against_the_top_on_the_structures_mesh": 0.0, "parting_C3–O5_Å": 1.76, "bonded": "C to 3 Co (×2); O to 3 Co"}, "after": {"eV_against_the_top_on_the_structures_mesh": -0.54, "parting_C3–O5_Å": 2.54, "bonded": "C to 2 Co; C to 3 Co; O to 3 Co"}}, "at_the_top": {"bonds_to_the_slab_Å": {"C1–Co(s)": [1.98, 2.01, 2.06], "C3–Co(s)": [1.98, 2.17, 2.35], "O5–Co(s)": [1.92, 1.92, 2.05]}, "own_bonds_Å": {"C1–H2": 1.1, "C1–C3": 1.41, "C3–H4": 1.09, "C3–O5": 1.76}, "bader_charge_e": -1.25, "bader_charges_e": {"C1": -0.45, "H2": 0.08, "C3": -0.1, "H4": 0.1, "O5": -0.89}, "work_function_eV": {"clean": 5.21, "with_it": 4.79}, "d_band_centre_of_the_bonded_atoms_when_clean_eV": -1.39, "moment_of_the_cell_μB": {"clean": 106.89, "with_it": 105.67}, "largest_move_of_a_slab_atom_Å": 0.16, "wavenumbers_cm-1": "435i 192 236 252 310 413 424 482 696 822 980 1090 1142 2946 3061", "structure_Å": "C1 0.00 0.00 1.44; H2 0.56 -0.40 2.30; C3 -1.30 0.52 1.63; H4 -1.86 0.51 2.56; O5 -1.29 2.26 1.35; Co(s) -1.25 -0.70 0.07; Co(s) 0.16 1.55 0.10; Co(s) 1.28 -0.63 0.03; Co(s) -2.50 1.47 0.09; Co(s) -1.20 3.68 0.06"}}, "run_times": ["a search for a fragment's poses with the learned potential PET-MAD (69 atoms): 584 s on 16 vCPUs (AMD EPYC).", "a search for a step's saddles with the learned potential PET-MAD (69 atoms): 1,184 s on 16 vCPUs (Intel Xeon).", "rev-vdW-DF2 search for a saddle and its ends in our DFT code, with the learned potential PET-MAD choosing the steps, 2 runs (69 atoms): 442 to 1,439 s each on 16 vCPUs (AMD EPYC, Intel Xeon).", "rev-vdW-DF2 relaxation of a slab in our DFT code (64 atoms): 82 s on 16 vCPUs (Intel Xeon).", "rev-vdW-DF2 single point on a slab in our DFT code, with a search for lower electronic states, 3 runs (64 to 69 atoms): 138 to 294 s each on 16 vCPUs (AMD EPYC, Intel Xeon).", "r²SCAN+rVV10 single point on a slab in our DFT code, with a search for lower electronic states, 2 runs (64 to 69 atoms): 241 to 323 s each on 16 vCPUs (AMD EPYC).", "optB88-vdW single point on a slab in our DFT code, with a search for lower electronic states, 2 runs (64 to 69 atoms): 277 to 357 s each on 16 vCPUs (Intel Xeon).", "RPBE single point on a slab in our DFT code, with a search for lower electronic states, 2 runs (64 to 69 atoms): 124 to 375 s each on 16 vCPUs (AMD EPYC, Intel Xeon).", "searches for saddles and their ends with a learned potential, and not DFT (69 atoms): 5 s on one shared H100.", "rev-vdW-DF2 force constants of an adsorbate by finite differences in our DFT code (69 atoms): 503 s on 16 vCPUs (AMD EPYC)."]}